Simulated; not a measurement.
{"formula": "K2CuVSe4", "space_group": "Fddd", "property": "band gap", "method": {"name": "HSE06, without phonons or spin–orbit coupling, but for the values that name the coupling", "program": "dft", "known_error": "In our tests on nine compounds of Cu with an early transition metal, HSE06 was usually too wide, by 0.3 eV on average, and in two such oxides of Ag it was within 0.25."}, "notes": ["HSE06's band edges were sought on its k-mesh, at points where the ground state's bands lie at or near their edges, and where its own levels pointed to a narrower gap. So a place that symmetry doesn't fix is usually taken from those bands, and is only rough.", "Coordinates of k are in the reciprocal axes of the conventional cell."], "values": {"band_gap_eV": 1.92, "gap_type": "indirect", "valence_top_at": "near k = (0.48, 0, 0.16)", "conduction_bottom_at": "zone-boundary point k = (0, 0, 1)", "least_direct_gap_eV": 2.09, "least_direct_gap_at": "near k = (0.46, 0, 0)", "band_gap_with_spin_orbit_eV": 1.91}, "structure": {"origin_choice": 2, "cell": {"a": 5.588, "b": 13.163, "c": 23.234}, "sites": [["K", "16g", 0.125, 0.125, 0.4444], ["Cu", "8a", 0.125, 0.125, 0.125], ["V", "8b", 0.125, 0.125, 0.625], ["Se", "32h", 0.109, 0.2736, 0.9322]], "relaxed_in": "r²SCAN+rVV10", "starting_structure": "a measured one from the Crystallography Open Database"}, "ground_state": {"method": "r²SCAN+rVV10", "program": "dft", "energy_above_hull_meV_per_atom": 0, "band_gap_eV": 1.16, "magnetic_order": "none"}, "notes_on_the_results": {"notes": ["The gap with spin–orbit coupling is HSE06's, less the 0.01 eV that the coupling takes from the gap in r²SCAN on this structure."]}, "run_times": {"this_property": ["HSE06 single point with band energies (16 atoms, 40 k-points, bands at 2 k-points): 39 s on 32 vCPUs (AMD EPYC).", "r²SCAN single point, 2 runs (16 atoms): 14 s (20 k-points) and 43 s (120 k-points) on 4 vCPUs (AMD EPYC).", "r²SCAN single point with band energies (16 atoms, 20 k-points, bands at 43 k-points): 16 s on 16 vCPUs (AMD EPYC).", "r²SCAN single point with band energies, 2 runs (16 atoms, 20 k-points): 24 s (bands at 15 k-points) and 29 s (bands at 28 k-points) on 4 vCPUs (AMD EPYC).", "r²SCAN+SOC single point with band energies (16 atoms, 20 k-points, with a search for the band edges over many further k-points): 37 s on 16 vCPUs (AMD EPYC).", "Together these used 42 vCPU-minutes.", "Of these, the runs added for a study of the band edges with spin–orbit coupling (methods run: r²SCAN, r²SCAN+SOC) used 21 vCPU-minutes.", "A calculation may also rest on runs that weren't added for it."]}}